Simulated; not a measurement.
{"guest": "Ni", "face": "C49-TiSi₂(021)", "about": "Ni in place of Ti, from the face inwards. That bears on whether it gathers at the face of a growing film of TiSi2, or is buried in it. The face was cut from the crystal with a = 3.54, b = 13.59, c = 3.57 Å, with Si outermost. By rev-vdW-DF2's static energies this ending would take up more Si even at the film's Si-poor limit, so the real face would probably be partly covered.", "method": "Plane-wave PAW DFT in VASP 6.6.1, with its usual datasets at 450 eV. rev-vdW-DF2 made the structures, from the proposals of the learned potential PET-MAD. RPBE, BEEF-vdW and r²SCAN+rVV10 are single points on those, with all lengths scaled to each one's own lattice. The face is an ideal one, in a small cell with no other defect, and energies are electronic unless they say otherwise. The slab is Ti24Si48, 11.8 Å thick with its lowest 24 atoms held, in a cell of 0.81 nm² by 25.3 Å. Its k-mesh is 2×2 shifted for structures and 4×4 shifted for energies, which are extrapolated from a Gaussian smearing of 0.2 eV, and have a dipole correction. The slab's runs have no spin, and each state was tested for a magnet from one start in rev-vdW-DF2. Against rev-vdW-DF2's, lengths are +0.8% in RPBE, -0.1% in BEEF-vdW, -0.4% in r²SCAN+rVV10. The guest is counted from ferromagnetic solid Ni, and the atom that it replaces from solid Ti, which needn't be in equilibrium with this compound.", "search": "One Ti atom was replaced in each of 4 of its planes. At each site, PET-MAD relaxed 32 starts up to 1.5 Å off the site, and DFT the lowest one or two that stayed within 2.4 Å of it and left the other atoms on theirs. Any structure in which whole planes of the film had slid was set aside, even if lower, since these values are for the unfaulted film. The guest may be lower between the atoms, on top of the face, or where a neighbour has filled the site, none of which is sought here, and nor is any barrier.", "known_errors": ["Our check against measurements, mostly quoted ones, had only lone atoms in pure metals, with no halogen and only two on a lattice site. It added the interstitials' zero-point energies. For the deepest H's energy against the enthalpy of solution in the bulk, in 14 cases (H), rev-vdW-DF2 was off by a mean 0.11 eV (24% of their mean size), and by 21% in the changes between them, which met our mark. The first figure is 42% in RPBE, 52% in BEEF-vdW and 23% in r²SCAN+rVV10. For the face's state against the deepest, beside the enthalpy of segregation, in 15 cases (C, S, Si and H), rev-vdW-DF2 was off by a mean 0.29 eV (23% of their mean size), and by 56% in the changes between them, which missed our mark. The first figure is 25% in RPBE, 25% in BEEF-vdW and 30% in r²SCAN+rVV10. Those on a lattice site were off by 0.70 eV (50%) and 0.75 eV (79%), against measurements that we had marked beforehand as weak.", "In random samples, the differences between a case's states and tops moved by a mean 0.01 eV (1% of their mean size) and at most 0.10 eV, in 174 cases, with two more k-points each way in rev-vdW-DF2. Lone atoms' formation energies then moved by a mean 0.01 eV (1% of their mean size) and at most 0.14 eV, in 171 cases. The Bader charges' grid wasn't tested.", "Our DFT code, a second code with its own datasets, differed on the energies between states and tops by a mean 0.02 eV (1% of their mean size) and at most 0.14 eV, in 122 cases, and in r²SCAN+rVV10 by a mean 0.02 eV (1% of their mean size) and at most 0.15 eV, in 122 cases. It didn't repeat the formation energies.", "On lattice sites, a larger slab moved those differences in rev-vdW-DF2 by a mean 0.11 eV (13% of their mean size) and at most 0.53 eV, in 18 cases, and the formation energies by a mean 0.09 eV (5% of their mean size) and at most 0.59 eV, in 20 cases.", "Between the atoms, a larger slab moved those differences in rev-vdW-DF2 by a mean 0.08 eV (4% of their mean size) and at most 0.37 eV, in 9 cases, and the formation energies by a mean 0.05 eV (4% of their mean size) and at most 0.20 eV, in 9 cases.", "With three times the starts, on the same potential, 1 of 119 states and 1 of 15 tops were new or over 0.05 eV lower."], "sites": [{"site_under_the_outermost_atoms_Å": 1.0, "the_guest_lies": "in the site", "formation_energy_eV": {"rev-vdW-DF2": 1.27, "RPBE": 1.16, "BEEF-vdW": 1.19, "r²SCAN+rVV10": 1.4, "range": "0.24 eV, 19% of their mean size", "signs": "agree"}, "energy_over_that_at_4.5_Å_eV": {"rev-vdW-DF2": -1.2, "RPBE": -1.19, "BEEF-vdW": -1.31, "r²SCAN+rVV10": -1.32, "range": "0.13 eV, 10% of their mean size", "signs": "agree"}, "in_rev-vdW-DF2": {"move_off_the_site_Å": 0.49, "height_over_the_clean_face's_outermost_atoms_Å": -1.44, "nearest_neighbours_Å": {"Si": [2.27, 2.4, 2.4, 2.51, 2.52, 2.56, 2.56, 2.6]}, "bader_charge_e": -0.43, "largest_move_of_a_film_atom_Å": 0.59, "it_and_its_neighbours_Å": "Ni 0.00 0.00 -1.44; Si -0.56 0.39 -3.61; Si -0.28 2.34 -1.88; Si -2.29 -0.57 -1.88; Si 2.34 0.42 -2.26; Si 0.43 -2.34 -2.26; Si 0.59 -1.98 0.07; Si 2.06 0.15 0.07; Si -1.92 1.33 -0.29"}}, {"site_under_the_outermost_atoms_Å": 1.3, "the_guest_lies": "beside or over the vacancy, rather than in it", "formation_energy_eV": {"rev-vdW-DF2": 1.9, "RPBE": 1.72, "BEEF-vdW": 1.84, "r²SCAN+rVV10": 2.11, "range": "0.39 eV, 21% of their mean size", "signs": "agree"}, "energy_over_that_at_4.5_Å_eV": {"rev-vdW-DF2": -0.57, "RPBE": -0.62, "BEEF-vdW": -0.66, "r²SCAN+rVV10": -0.61, "range": "0.09 eV, 15% of their mean size", "signs": "agree"}, "in_rev-vdW-DF2": {"move_off_the_site_Å": 1.07, "height_over_the_clean_face's_outermost_atoms_Å": -0.56, "nearest_neighbours_Å": {"Si": [2.26, 2.32, 2.4, 2.56, 2.58, 2.6]}, "bader_charge_e": -0.38, "largest_move_of_a_film_atom_Å": 1.0, "it_and_its_neighbours_Å": "Ni 0.00 0.00 -0.56; Si -2.13 -0.18 0.18; Si 1.05 -2.04 -0.22; Si 2.15 1.06 -0.63; Si 0.01 -1.00 -2.92; Si -1.97 0.11 -2.22; Si 0.27 2.53 -0.02"}}, {"site_under_the_outermost_atoms_Å": 4.2, "the_guest_lies": "in the site", "formation_energy_eV": {"rev-vdW-DF2": 2.54, "RPBE": 2.41, "BEEF-vdW": 2.53, "r²SCAN+rVV10": 2.81, "range": "0.40 eV, 16% of their mean size", "signs": "agree"}, "energy_over_that_at_4.5_Å_eV": {"rev-vdW-DF2": 0.07, "RPBE": 0.07, "BEEF-vdW": 0.03, "r²SCAN+rVV10": 0.1, "range": "0.07 eV, of values near zero", "signs": "too near zero to tell"}, "in_rev-vdW-DF2": {"move_off_the_site_Å": 0.57, "height_over_the_clean_face's_outermost_atoms_Å": -4.06, "nearest_neighbours_Å": {"Si": [2.29, 2.4, 2.41, 2.41, 2.42, 2.58]}, "bader_charge_e": -0.4, "largest_move_of_a_film_atom_Å": 0.17, "it_and_its_neighbours_Å": "Ni 0.00 0.00 -4.06; Si -1.81 1.26 -3.45; Si -0.74 -1.57 -2.39; Si -2.05 -0.74 -5.08; Si 1.21 1.26 -2.40; Si -0.02 2.19 -5.08; Si -0.27 0.20 -6.62"}}, {"site_under_the_outermost_atoms_Å": 4.5, "the_guest_lies": "beside or over the vacancy, rather than in it", "formation_energy_eV": {"rev-vdW-DF2": 2.47, "RPBE": 2.34, "BEEF-vdW": 2.5, "r²SCAN+rVV10": 2.71, "range": "0.37 eV, 15% of their mean size", "signs": "agree"}, "in_rev-vdW-DF2": {"move_off_the_site_Å": 0.8, "height_over_the_clean_face's_outermost_atoms_Å": -3.7, "nearest_neighbours_Å": {"Si": [2.29, 2.35, 2.35, 2.36, 2.36, 2.59]}, "bader_charge_e": -0.49, "largest_move_of_a_film_atom_Å": 0.32, "it_and_its_neighbours_Å": "Ni 0.00 0.00 -3.70; Si 0.56 -0.38 -1.51; Si -2.20 -0.58 -3.12; Si -0.23 2.27 -3.12; Si 0.24 -2.33 -3.44; Si 2.27 0.61 -3.44; Si 1.80 -1.24 -5.08"}}], "run_times": ["rev-vdW-DF2 single points on a crystal at several volumes in VASP, 3 runs (1 to 6 atoms): 356 to 1,139 s each on 16 vCPUs (AMD EPYC).", "RPBE single points on a crystal at several volumes in VASP, 3 runs (1 to 6 atoms): 41 to 303 s each on 16 vCPUs (AMD EPYC, Intel Xeon).", "BEEF-vdW single points on a crystal at several volumes in VASP, 3 runs (1 to 6 atoms): 380 to 1,017 s each on 16 vCPUs (AMD EPYC).", "r²SCAN+rVV10 single points on a crystal at several volumes in VASP, 3 runs (1 to 6 atoms): 106 to 1,072 s each on 16 vCPUs (AMD EPYC).", "a search with the learned potential PET-MAD, 5 runs (72 atoms): 45 to 95 s each on 16 vCPUs (AMD EPYC, Intel Xeon).", "rev-vdW-DF2 relaxation of a slab in VASP, with the learned potential PET-MAD choosing the steps, 8 runs (72 atoms): 470 to 1,229 s each on 16 vCPUs (AMD EPYC, Intel Xeon).", "rev-vdW-DF2 single point on a slab in VASP, with Bader's charges by critic2, 7 runs (72 atoms): 830 to 1,307 s each on 16 vCPUs (AMD EPYC, Intel Xeon).", "RPBE, BEEF-vdW and r²SCAN+rVV10 single points on a slab in VASP, 5 runs (72 atoms): 3,573 to 6,789 s each on 16 vCPUs (AMD EPYC, Intel Xeon).", "rev-vdW-DF2 test for spin in VASP, 5 runs (72 atoms): 1,034 to 4,042 s each on 16 vCPUs (AMD EPYC, Intel Xeon)."]}